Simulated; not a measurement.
{"formula": "Zr2CuAl5", "space_group": "Pbam", "property": "relaxed structure and formation energy", "method": {"name": "r²SCAN", "program": "dft", "known_error": "On alloys and other crystals with few anions or none in our tests, it missed measured formation enthalpies by 0.05 eV per atom and volumes by 1.5% on average. Its competing phases and elements may have used one too. Put on one zero, their energies agreed within 0.13 meV per atom in nine of ten, but about one magnetic run in fifty ended in another state."}, "notes": ["A learned potential took the relaxation's first steps, and DFT finished it. No distortion of lower symmetry was looked for, except any that an order of spins or orbitals brings, so the crystal may be unstable against one.", "The hull is built from a list of measured and predicted phases of these elements, in the same method. Most of those were relaxed by a learned potential and then loosely by DFT, which in a few left the potential's cell as it was.", "In our tests the cohesive energies of 22 transition metals missed by 0.4 eV per atom on average, and a compound carries its elements' errors in proportion.", "The states at the Fermi level are averaged over about 0.1 eV.", "A label such as Al1 counts that element's sites, in the structure's order.", "The formation energy is relative to ω-Zr (lower in r²SCAN than its usual form), fcc Cu and fcc Al.", "Our list of phases has no other structure of this formula, so none was compared."], "structure": {"cell": {"a": 5.721, "b": 11.412, "c": 4.058}, "sites": [["Zr", "4g", 0.2358, 0.3705, 0], ["Cu", "2b", 0, 0, 0.5], ["Al", "2d", 0, 0.5, 0.5], ["Al", "4g", 0.2323, 0.1181, 0], ["Al", "4h", 0.0062, 0.7568, 0.5]], "relaxed_in": "r²SCAN", "before_relaxation": {"source": "a calculated one from the Alexandria database", "space_group": "Pbam", "cell": {"a": 5.746, "b": 11.467, "c": 4.086}, "sites": [["Zr", "4g", 0.235, 0.3707, 0], ["Cu", "2b", 0, 0, 0.5], ["Al", "2d", 0, 0.5, 0.5], ["Al", "4g", 0.2321, 0.1181, 0], ["Al", "4h", 0.0073, 0.7563, 0.5]]}}, "values": {"formation_energy_eV_per_atom": -0.529, "energy_above_hull_meV_per_atom": 1, "cohesive_energy_eV_per_atom": 4.68, "band_gap_eV": 0.0, "states_at_fermi_level_per_eV_per_atom": 0.26, "unenhanced_sommerfeld_coefficient_mJ_per_K2_per_mol_of_atoms": 0.6, "density_g_per_cm3": 4.77, "volume_Å3_per_atom": 16.56, "magnetic_order": "none", "dimensions_of_bonding": 3, "is_polar": false, "nearest_neighbours_Å": {"Cu–Al": 2.77, "Zr–Al": 2.83}, "neighbours": {"Zr": "10 Al at 2.83 to 2.88 Å and 2 Cu at 2.93 Å [cuboctahedron]", "Cu": "8 Al (4 at 2.77, 2 at 2.78 and 2 at 2.86 Å) and 4 Zr at 2.93 Å [cuboctahedron]", "Al1": "4 Zr at 2.85 Å, 2 Cu at 2.86 Å and 6 Al (4 at 2.88 and 2 at 2.93 Å) [cuboctahedron]", "Al2": "2 Cu at 2.77 Å, 4 Zr (1 at 2.83, 1 at 2.84 and 2 at 2.88 Å) and 6 Al (2 at 2.83, 2 at 2.88 and 2 at 2.98 Å) [cuboctahedron]", "Al3": "1 Cu at 2.78 Å, 4 Zr (2 at 2.83 and 2 at 2.85 Å) and 7 Al at 2.83 to 2.98 Å [cuboctahedron]"}, "shortest_distances_of_other_pairs_Å": {"Zr–Zr": 3.97}, "lowest_mixture_of_other_formulas": [{"formula": "ZrAl2", "space_group": "P6_3/mmc", "share_of_atoms": 0.562, "formation_energy_eV_per_atom": -0.607, "structure_is_from": "the Materials Project"}, {"formula": "ZrCu6Al6", "space_group": "Immm", "share_of_atoms": 0.271, "formation_energy_eV_per_atom": -0.373, "structure_is_from": "Alexandria"}, {"formula": "ZrAl3", "space_group": "I4/mmm", "share_of_atoms": 0.167, "formation_energy_eV_per_atom": -0.525, "structure_is_from": "the Materials Project"}], "energy_above_that_mixture_meV_per_atom": 1}, "notes_on_the_results": {"notes": ["No lower state came from starting with parallel spins.", "Its electrons could fill whole bands, but these overlap the next by at least 1.60 eV."]}, "run_times": {"relaxation_and_ground_state": ["The learned potential PET-MAD, first guess at the structure, which DFT may not use (16 atoms): 19 s on 4 vCPUs (AMD EPYC).", "r²SCAN single point, 2 runs (16 atoms): 14 s (150 k-points, light settings) and 17 s (32 k-points, spin-polarised) on 4 vCPUs (AMD EPYC).", "r²SCAN single point, 3 runs (16 atoms): from 9 s (150 k-points, spin-polarised, light settings) to 11 s (324 k-points) on 16 vCPUs (AMD EPYC), summing to 30 s.", "r²SCAN relaxation, 2 runs (16 atoms): 12 s (140 k-points, 6 steps) and 22 s (324 k-points, 4 steps) on 16 vCPUs (AMD EPYC).", "r²SCAN single point with band energies (16 atoms, 180 k-points, bands at 170 k-points): 13 s on 16 vCPUs (AMD EPYC).", "Together these used 24 vCPU-minutes."]}}